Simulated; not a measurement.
{"material": "amorphous Ga₁₆Se₈₄", "nominal_atomic_percent": {"Ga": 16.0, "Se": 84.0}, "how_its_cells_were_made": "A learned potential (a NEP) cooled 6 melts of about 100 atoms (starting temperature 1200 K) at 0.7 K/ps, under 0.3 GPa, and another, PET-MAD, annealed them. VASP, in r²SCAN+rVV10 without spin, then relaxed each glass's atoms and volume at 0 K. The melts were cooled under a load, which was chosen to bring six trial glasses near their measured densities. So fast a quench leaves more disorder than a real glass has, and the composition may really crystallise or unmix.", "cell": "Number 1 of 5. One cell's values scatter about the glass's.", "atoms_in_the_cell": {"Ga": 16, "Se": 84}, "structure": {"method": "A learned potential's quench, last relaxed in r²SCAN+rVV10 by our DFT code.", "cubic_cell_side_angstrom": 14.292, "positions_angstrom": {"Ga": [[4.93, 8.59, 6.45], [1.95, 6.78, 8.16], [4.6, 12.19, 7.26], [1.66, 10.09, 6.82], [4.63, 1.62, 7.69], [8.94, 5.72, 11.5], [12.38, 6.27, 11.55], [7.64, 13.6, 12.85], [4.1, 8.4, 9.83], [1.39, 0.04, 6.75], [1.15, 12.86, 9.32], [7.07, 1.13, 9.76], [4.76, 13.49, 10.81], [9.88, 9.01, 10.32], [9.97, 11.9, 0.09], [4.57, 5.22, 7.56]], "Se": [[3.73, 14.19, 6.19], [9.98, 11.3, 11.1], [0.38, 5.62, 11.46], [2.53, 10.15, 12.6], [8.43, 8.01, 11.84], [11.6, 0.88, 3.04], [9.72, 8.56, 7.92], [0.88, 8.7, 13.27], [5.07, 7.81, 1.0], [2.71, 2.65, 13.07], [4.64, 1.55, 10.16], [0.37, 12.1, 7.09], [10.6, 11.51, 2.37], [10.84, 5.06, 10.21], [9.65, 8.22, 3.54], [12.86, 13.84, 4.47], [9.18, 3.67, 2.86], [0.04, 5.43, 7.78], [5.6, 3.24, 2.0], [12.95, 0.9, 1.11], [6.94, 4.46, 10.74], [3.87, 4.73, 13.05], [12.39, 5.08, 0.62], [6.98, 5.78, 5.15], [8.61, 8.64, 1.45], [1.06, 0.89, 8.94], [8.58, 2.79, 5.03], [4.54, 9.04, 12.1], [0.55, 2.25, 1.73], [9.85, 14.19, 13.58], [10.01, 11.92, 5.83], [7.0, 1.55, 7.43], [7.22, 6.84, 0.83], [11.33, 10.58, 12.9], [1.86, 4.39, 3.68], [13.92, 11.89, 10.85], [9.05, 4.72, 13.77], [0.73, 3.55, 14.03], [12.4, 4.02, 3.96], [12.36, 8.5, 10.36], [13.81, 13.78, 12.24], [6.91, 5.64, 7.46], [9.95, 3.96, 6.53], [12.52, 9.11, 6.51], [0.28, 1.13, 4.91], [0.28, 8.61, 5.53], [3.72, 10.57, 5.64], [6.12, 4.15, 12.98], [10.5, 0.3, 8.27], [11.07, 12.36, 7.89], [5.12, 12.5, 2.82], [7.46, 11.47, 14.14], [8.93, 2.17, 10.85], [1.77, 9.03, 9.04], [11.03, 3.52, 13.76], [4.47, 1.86, 3.5], [7.16, 13.05, 10.5], [8.06, 10.73, 6.35], [5.91, 9.15, 8.5], [5.87, 0.72, 13.58], [10.5, 0.35, 10.69], [3.63, 5.96, 9.71], [0.23, 12.5, 1.54], [0.98, 8.73, 1.43], [3.32, 6.83, 6.12], [4.31, 13.31, 13.13], [12.47, 10.16, 2.01], [14.09, 5.58, 4.14], [3.35, 3.36, 6.83], [7.26, 12.62, 1.97], [6.9, 12.77, 6.91], [11.85, 7.46, 8.19], [6.44, 8.08, 4.61], [1.86, 10.81, 1.91], [2.54, 5.63, 1.87], [12.03, 2.99, 6.08], [0.29, 4.07, 9.7], [4.37, 6.89, 3.01], [3.74, 0.02, 2.21], [1.19, 13.46, 13.84], [11.91, 7.08, 13.76], [11.8, 7.9, 2.86], [3.51, 11.93, 9.46], [7.72, 2.18, 1.83]]}}, "density": {"method": "The volume that VASP's r²SCAN+rVV10 gave after the learned potential's quench.", "known_error": "It was about 4% under the measured density in 32 chalcogenide glasses and films.", "g_per_cm3": 4.41}, "thermal_conductivity": {"method": "Calculated by the harmonic theory of Allen and Feldman, in r²SCAN+rVV10 without spin, by our plane-wave PAW DFT code. That relaxed the cell's atoms again at its volume, to 0.003 eV/Å, and found its force constants by perturbation theory, at 420 eV and Γ. They were interpolated to 4×4×4 wavevectors. The long-ranged forces of the Born charges are left out in this cell, where the filled and empty levels at that k-point, which may be a defect's, lie within 0.5 eV, and the levels there are smeared by 0.05 eV. A mode's diffusivity sums its couplings to the others by the heat flux, and we gave that sum's delta function a Gaussian's standard deviation of 0.37 meV, which is four spacings of the lower half of the modes. The modes have Bose–Einstein statistics, and the structure is frozen at every temperature. Anharmonicity, the long free paths of sound waves, any electrons' heat and a film's interfaces are left out.", "known_error": "It usually reads low, and it failed its check on changes. For about 35 chalcogenide glasses and films at room temperature, it gave a median of about 0.75 of the measured value, and 0.6 to 1.15 for eight in ten. Most bulk selenides read about 0.7, as did Ge₂Sb₂Te₅, the best-measured film, while one laboratory's films and two Te-rich glasses mostly read high. It followed the changes among bulk Ge–Ga–Se glasses, but among like tellurides it did worse than assuming none. Other temperatures are unchecked, and many such glasses soften or crystallise below 600 K.", "at_300_k_w_per_m_k": 0.143, "along_x_y_and_z_at_300_k_w_per_m_k": [0.157, 0.149, 0.122], "by_temperature_w_per_m_k": {"100 K": 0.129, "150 K": 0.137, "200 K": 0.14, "250 K": 0.142, "300 K": 0.143, "400 K": 0.144, "500 K": 0.144, "600 K": 0.144}}, "notes_on_the_results": {"remarks": ["One melt gave no relaxation. The relaxation stalled."]}, "run_times": ["r²SCAN+rVV10 relaxation, perturbation theory and Allen–Feldman sums in our DFT code (100 atoms): 3,504 s on 16 vCPUs (AMD EPYC)."]}